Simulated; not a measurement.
{"material": "amorphous Sb₃₄Ge₅Se₅₆S₅", "nominal_atomic_percent": {"Ge": 5.0, "S": 5.0, "Sb": 34.0, "Se": 56.0}, "how_its_cells_were_made": "A learned potential (a NEP) cooled 6 melts of about 100 atoms (starting temperature 1200 K) at 0.7 K/ps, under 0.3 GPa, and another, PET-MAD, annealed them. VASP, in r²SCAN+rVV10 without spin, then relaxed each glass's atoms and volume at 0 K. The melts were cooled under a load, which was chosen to bring six trial glasses near their measured densities. So fast a quench leaves more disorder than a real glass has, and the composition may really crystallise or unmix.", "cell": "Number 6 of 6. One cell's values scatter about the glass's.", "atoms_in_the_cell": {"Ge": 5, "S": 5, "Sb": 34, "Se": 56}, "structure": {"method": "A learned potential's quench, last relaxed in r²SCAN+rVV10 by our DFT code.", "cubic_cell_side_angstrom": 14.4, "positions_angstrom": {"Ge": [[7.31, 12.44, 11.64], [11.12, 4.89, 0.5], [13.6, 7.53, 11.92], [10.55, 7.23, 8.6], [5.23, 10.31, 9.3]], "S": [[5.72, 12.62, 4.49], [0.08, 1.8, 3.57], [12.16, 4.44, 2.42], [5.2, 4.92, 6.3], [8.86, 12.27, 10.02]], "Sb": [[1.47, 11.26, 10.97], [9.0, 13.69, 0.41], [12.91, 0.72, 5.33], [5.21, 10.67, 3.07], [4.09, 7.11, 7.98], [10.06, 4.38, 5.7], [4.07, 7.39, 12.21], [7.35, 6.43, 10.37], [10.25, 3.6, 11.52], [1.83, 14.4, 3.3], [0.4, 4.57, 9.53], [0.23, 6.24, 4.8], [12.53, 1.86, 9.17], [13.25, 9.01, 7.12], [12.56, 0.21, 1.63], [7.55, 4.3, 14.29], [6.66, 3.8, 8.01], [10.14, 7.38, 2.77], [9.09, 0.3, 9.32], [2.79, 11.33, 0.42], [6.97, 11.34, 6.17], [6.79, 7.27, 4.51], [3.61, 7.41, 1.7], [4.52, 0.72, 14.0], [14.21, 3.96, 1.07], [1.77, 11.77, 6.79], [1.82, 2.43, 12.32], [4.52, 3.39, 2.36], [13.12, 10.74, 14.0], [12.12, 11.15, 10.35], [13.56, 9.46, 3.3], [4.39, 0.81, 10.28], [3.18, 3.46, 6.03], [8.48, 0.17, 4.19]], "Se": [[10.48, 0.98, 11.47], [13.57, 11.55, 6.57], [14.17, 9.48, 9.83], [4.45, 1.78, 4.38], [1.65, 2.21, 9.72], [13.47, 2.72, 6.81], [0.06, 12.86, 2.0], [5.34, 11.09, 11.53], [9.77, 2.95, 0.18], [2.35, 14.27, 12.62], [10.64, 1.75, 4.21], [4.51, 5.59, 10.07], [8.09, 11.55, 13.69], [2.57, 10.78, 2.95], [10.6, 3.63, 8.93], [4.43, 2.89, 11.95], [4.52, 9.3, 0.07], [9.45, 12.64, 2.72], [6.68, 7.47, 12.62], [8.78, 5.1, 3.53], [1.17, 8.48, 5.81], [5.34, 1.58, 7.94], [2.52, 5.12, 4.07], [1.71, 5.71, 7.65], [8.88, 13.15, 6.32], [6.75, 0.34, 11.69], [0.58, 8.86, 13.45], [10.0, 6.93, 10.86], [1.21, 5.92, 11.54], [4.82, 8.98, 5.07], [11.45, 13.29, 14.04], [3.09, 9.28, 9.26], [1.71, 13.01, 9.07], [9.61, 6.71, 0.22], [6.61, 2.17, 1.27], [10.76, 9.58, 8.18], [2.67, 2.02, 1.03], [11.32, 9.77, 12.4], [0.18, 7.23, 2.36], [1.5, 14.2, 5.96], [6.02, 6.51, 2.14], [5.31, 12.25, 7.96], [13.38, 1.84, 14.18], [12.75, 6.49, 8.1], [8.35, 9.1, 3.47], [4.81, 12.84, 0.98], [13.84, 12.65, 11.85], [11.4, 14.18, 8.09], [8.9, 6.48, 7.06], [3.5, 5.66, 14.13], [11.98, 8.2, 4.96], [6.75, 8.66, 8.59], [7.62, 3.75, 11.6], [8.22, 2.66, 6.32], [11.58, 9.67, 1.62], [12.97, 5.16, 13.42]]}}, "density": {"method": "The volume that VASP's r²SCAN+rVV10 gave after the learned potential's quench.", "known_error": "It was about 4% under the measured density in 32 chalcogenide glasses and films.", "g_per_cm3": 5.05}, "thermal_conductivity": {"method": "Calculated by the harmonic theory of Allen and Feldman, in r²SCAN+rVV10 without spin, by our plane-wave PAW DFT code. That relaxed the cell's atoms again at its volume, to 0.003 eV/Å, and found its force constants by perturbation theory, at 300 eV and Γ. They were interpolated to 4×4×4 wavevectors. The long-ranged forces of the Born charges are left out in this cell, where the filled and empty levels at that k-point, which may be a defect's, lie within 0.5 eV, and the levels there are smeared by 0.05 eV. A mode's diffusivity sums its couplings to the others by the heat flux, and we gave that sum's delta function a Gaussian's standard deviation of 0.34 meV, which is four spacings of the lower half of the modes. The modes have Bose–Einstein statistics, and the structure is frozen at every temperature. Anharmonicity, the long free paths of sound waves, any electrons' heat and a film's interfaces are left out.", "known_error": "It usually reads low, and it failed its check on changes. For about 35 chalcogenide glasses and films at room temperature, it gave a median of about 0.75 of the measured value, and 0.6 to 1.15 for eight in ten. Most bulk selenides read about 0.7, as did Ge₂Sb₂Te₅, the best-measured film, while one laboratory's films and two Te-rich glasses mostly read high. It followed the changes among bulk Ge–Ga–Se glasses, but among like tellurides it did worse than assuming none. Other temperatures are unchecked, and many such glasses soften or crystallise below 600 K.", "at_300_k_w_per_m_k": 0.179, "along_x_y_and_z_at_300_k_w_per_m_k": [0.163, 0.16, 0.212], "by_temperature_w_per_m_k": {"100 K": 0.161, "150 K": 0.171, "200 K": 0.176, "250 K": 0.178, "300 K": 0.179, "400 K": 0.18, "500 K": 0.181, "600 K": 0.181}}, "run_times": ["r²SCAN+rVV10 relaxation, perturbation theory and Allen–Feldman sums in our DFT code (100 atoms): 1,195 s on 16 vCPUs (AMD EPYC)."]}